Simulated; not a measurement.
{"formula": "Cu2SiSe3", "space_group": "Cc", "property": "lattice thermal conductivity", "of": {"temperature_K": 600}, "method": {"name": "the phonons' Boltzmann equation with three-phonon, four-phonon and isotope scattering, and wave-like tunnelling between branches, on forces from r²SCAN", "program": "The DFT code, phono3py 4.13 and FourPhonon 1.3, with our own scripts for the force constants", "known_error": "In our tests near 300 K, some in PBEsol, crystals that were too anharmonic for this method or had imaginary modes came out at 0.3 to 4 times the measured value."}, "notes": ["The crystal is taken as perfectly ordered, and any mixing of its elements on one kind of site, as in a solid solution, would usually lower the conductivity, and greatly if their masses differ widely.", "An element's sites are numbered in the order in which the structure lists them.", "Wavevectors q are in the reciprocal axes of the conventional cell.", "The remaining notes are on the crystal's structure and ground state.", "r²SCAN puts Cu's and Ag's filled d levels too high, so such a compound's gap is typically 0.6 to 1.1 eV too narrow, and can close."], "caution": "Some of these results are doubtful; see the notes after them.", "structure": {"cell": {"a": 6.676, "b": 11.727, "c": 6.681, "beta": 108.48}, "sites": [["Cu", "4a", 0, 0.0867, 0], ["Cu", "4a", 0.0088, 0.2548, 0.5013], ["Si", "4a", 0.0262, 0.4151, 0.0227], ["Se", "4a", 0.3828, 0.4152, 0.1217], ["Se", "4a", 0.3876, 0.0786, 0.143], ["Se", "4a", 0.3875, 0.2418, 0.6251]], "relaxed_in": "r²SCAN", "starting_structure": "a calculated one from the Materials Project"}, "values": {"conductivity_W_per_m_K": null}, "ground_state": {"method": "r²SCAN", "program": "dft", "energy_above_hull_meV_per_atom": 19, "magnetic_order": "none"}, "notes_on_the_results": {"notes": ["The conductivity isn't settled, since in displacements as large as thermal motion's at 600 K the cubic forces are 30.9% of the harmonic ones, and we trust force constants of the lattice at rest only up to 30%. The fitted force constants give no imaginary phonon.", "Its phonons' widths are on average 8.7% of their frequencies, where we trust this perturbation theory only up to 8%. The solution itself came to 1.66 W/(m K), as a mean over directions. That and the figures below may be far off, and count as no values. In our tests, crystals that were too anharmonic mostly came out at 0.4 to 0.9 times their measured conductivities, but CuI at 4 times. The force constants were fitted to the forces in 142 randomly displaced supercells, with Born charges found by perturbation theory with r²SCAN.", "By direction, the solution came to 1.63 W/(m K) along a, 1.67 along b and 1.74 along c, and its principal values are 1.55, 1.67 and 1.76. The lowest lies 19° from the normal to b and c.", "The heat capacity is 1.96 MJ/(m³ K). In displacements as large as classical thermal motion's, the cubic forces are 31% of the harmonic ones. The strongest bonds set that figure, which says little of a loosely held atom. Over all the modes, most of which carry little heat, the phonons' widths are on average 8.7% of their frequencies. Four-phonon collisions make 25% of the scattering of those that carry the heat.", "Half of the heat is carried by phonons below 28 cm⁻¹, and nine tenths below 54, in a spectrum that reaches 446 and whose widest gap runs from 219 to 287. Half is carried by free paths of over 55 nm, in modes that hold 0.28% of the heat capacity. Half is carried by phonons that are faster than 2.3 km/s, and half by those that live longer than 24 ps. These medians follow whichever modes still carry the heat, so more scattering can raise them.", "By frequency, in steps of 20 cm⁻¹ from zero, the shares of the heat are 26, 51, 15, 2, 1 and 1%, with 4% above 120. By branch, counted from the lowest at each wavevector, the first 6 carry 39, 34, 17, 1, 1 and 1%, and the other 30 together 7%.", "These are the 8 modes with the largest shares of the heat on this mesh of 810 wavevectors, each with its number of equivalent wavevectors, its frequency, speed and lifetime, and their joint share: branch 3 at q = (0, 1/5, 0), ×2, 28 cm⁻¹, 4.8 km/s, 31 ps, 3.6%; branch 1 at q = (1/9, 1/5, 0), ×4, 18 cm⁻¹, 2.7 km/s, 48 ps, 3.1%; branch 2 at q = (0, 1/5, 0), ×2, 17 cm⁻¹, 2.9 km/s, 68 ps, 2.9%; branch 2 at q = (1/9, 1/5, −1/9), ×4, 21 cm⁻¹, 2.4 km/s, 53 ps, 2.7%; branch 3 at q = (0, 0, 1/9), ×2, 28 cm⁻¹, 4.7 km/s, 24 ps, 2.7%; branch 1 at q = (1/9, 0, −1/9), ×2, 18 cm⁻¹, 2.6 km/s, 75 ps, 2.6%; branch 2 at q = (1/9, 0, 0), ×2, 13 cm⁻¹, 2.3 km/s, 98 ps, 2.6%; branch 1 at q = (0, 1/5, 0), ×2, 11 cm⁻¹, 1.9 km/s, 130 ps, 2.3%. The modes nearest Γ also stand for the longer waves that the mesh misses, so their shares, and those of the lowest frequencies, depend on the mesh. The four-phonon rates are sampled at random, so the lifetime and share of a mode that is scattered mostly that way can be far off.", "It would be 30% higher without four-phonon scattering, the same with one isotope of each element, and the same by relaxation times, which treat every collision as resisting the flow. Tunnelling between modes gives 12% of it, or 0.20 W/(m K), which is left out of the shares of the heat above. Our own correction for the longest sound waves, which phono3py's mesh samples poorly, gives 17% of the conductivity. In grains of 100 nm, whose walls scatter every phonon, it is 1.07 W/(m K), or 64% as much. Of the heat in those grains, tunnelling aside, half is carried below 35 cm⁻¹ and nine tenths below 82, and the lowest three branches carry 84%. With the bulk crystal's tunnelling, the conductivity within such a grain is 1.04 W/(m K) along a, 1.05 along b and 1.12 along c. Tunnelling isn't calculated again for the mean values without four-phonon scattering, with one isotope of each element and in grains, but is held at 0.20 W/(m K).", "By the fitted force constants, the lowest optical mode at Γ is 53 cm⁻¹, moving the atoms mostly along a, with 57% of its kinetic energy on Cu (29% on Cu2 and 28% on Cu1) and 41% on Se (17% on Se3 and 16% on Se2); and the lowest mode of the waves that double the cell, at q = (0, 0, 1/2), is 42 cm⁻¹, with 51% of its kinetic energy on Se (18% on Se1 and 18% on Se2) and 45% on Cu (23% on Cu2 and 22% on Cu1).", "At 600 K its phonons are strongly damped. Heat then also shifts their frequencies, which is left out, and can change the value by a third or more. This cell is nearly made up of copies of a smaller one, whose branches it folds together, so tunnelling's share isn't settled. In our test, on structures that a learned potential relaxed and with its forces, practically pure MgO, Si and AlN in cells of 16 to 64 atoms got 11 to 25% less conductivity than in their own cells, and up to 22% of it counted as tunnelling, against under 1%.", "A separate calculation of its harmonic spectrum, by frozen waves, found no imaginary mode at its own wavevectors."]}, "run_times": {"this_property": ["Drawing of randomly displaced supercells: 2 s on 4 vCPUs (AMD EPYC).", "r²SCAN single point, 134 runs: from 12 s (36 atoms, 12 k-points) to 59 s (60 atoms, 12 k-points) on 16 vCPUs (AMD EPYC), summing to 50 min.", "r²SCAN single point, 12 runs (36 atoms): from 36 s (2×2×2 k-mesh) to 68 s (9 k-points) on 4 vCPUs (AMD EPYC), summing to 8.9 min.", "r²SCAN DFPT permittivity and Born charges with their ground state (12 atoms, 180 k-points, further k-points of its own for the field's response): 4.4 min on 16 vCPUs (AMD EPYC).", "phono3py and FourPhonon, phonon Boltzmann transport with three-phonon scattering and randomly sampled four-phonon processes, after a fit of force constants to given forces (12 atoms, 810 three-phonon q-points): 8.5 min on 16 vCPUs (AMD EPYC).", "Together these used 17 vCPU-hours."]}}